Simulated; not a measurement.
{"formula": "NaGe6As6", "space_group": "C2/m", "property": "surface energy and work function", "of": {"face": "(0 0 1)", "termination": "half a plane of Na, with As at 1.18 Å beneath it as cut"}, "method": {"name": "r²SCAN on a slab", "program": "dft", "known_error": "In our r²SCAN tests, work functions were 0.2 eV too low on average and up to 0.7 (37 faces of 16 crystals), and five elements' mean surface energies within 21% of measurement; compounds' are untested."}, "notes": ["The surface stress is rough: in our test on one face of a metal, it went from 0.8 to 1.9 N/m with the mesh and the thickness.", "The cut leaves half of one plane on each side, and a face that ends in a whole plane can have very different values.", "The cut breaks 7.1 Na–As (3.11 to 3.26 Å) bonds per nm², for the two new faces together.", "The slab is bare and stoichiometric. A learned potential (PET-OMat) chose its cut and starting positions, from which r²SCAN relaxed it. A reconstruction may have been missed, and no other thickness was tried."], "caution": "Some of these results are doubtful; see the notes after them.", "structure": {"cell": {"a": 22.152, "b": 3.817, "c": 7.437, "beta": 93.8}, "sites": [["Na", "2a", 0, 0, 0], ["Ge", "4i", 0.0536, 0, 0.4694], ["Ge", "4i", 0.3194, 0, 0.3315], ["Ge", "4i", 0.3184, 0, 0.6694], ["As", "4i", 0.1173, 0, 0.7567], ["As", "4i", 0.2201, 0, 0.1587], ["As", "4i", 0.4287, 0, 0.7324]], "relaxed_in": "r²SCAN", "starting_structure": "a calculated one from the Materials Project", "slab": {"atoms": 52, "thickness_A": 14.8, "surface_cell": {"a": 7.63, "b": 11.24, "gamma": 80.2}}}, "values": {"surface_energy_J_per_m2": 0.15, "work_function_eV": 2.67, "tensile_surface_stress_averaged_over_directions_N_per_m": 0.0, "outer_atoms_move_out_from_slab_middle_A": {"Na": -0.4}}, "ground_state": {"method": "r²SCAN", "program": "dft", "energy_above_hull_meV_per_atom": 40, "magnetic_order": "none"}, "notes_on_the_results": {"notes": ["The atoms of so soft a crystal can stay where the learned potential left them, with forces under the limit, so the outer atoms' moves are unsure.", "The remaining notes are on the crystal's structure and ground state.", "The ground state's Fermi level lies about 0.5 eV above a gap of about 1.0 eV, with 1 electron between them for every 13 atoms."]}, "run_times": {"this_property": ["The learned potential PET-OMat, first guess at the structure, which DFT may not use (13 atoms): 12 s on 4 vCPUs (AMD EPYC).", "The learned potential PET-OMat, screening and relaxations of candidate slabs, 3 runs (at most 112 atoms): from 78 s (1 face) to 4.5 min (14 faces) on 16 vCPUs, summing to 8.0 min.", "r²SCAN relaxation in a fixed cell, 3 runs (cell with vacuum): from 66 s (26 atoms, 30 k-points, 6 steps) to 98 s (39 atoms, 20 k-points, 5 steps) on 16 vCPUs, summing to 4.1 min.", "r²SCAN single point, 6 runs: from 35 s (13 atoms, 855 k-points) to 81 s (52 atoms, 40 k-points, cell with vacuum) on 16 vCPUs (AMD EPYC), summing to 5.9 min.", "r²SCAN single point with band energies (26 atoms, 75 k-points, bands at 24 k-points, cell with vacuum): 2.2 min on 16 vCPUs (AMD EPYC).", "Together these used 5.4 vCPU-hours.", "These runs were for 3 cuts of its faces together."]}}